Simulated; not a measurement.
{"formula": "Fr2Mg2S3", "space_group": "C2/m", "property": "electric field gradients and quadrupole couplings", "method": {"name": "r²SCAN+rVV10", "program": "dft", "known_error": "In our tests on 74 crystals, 83 quadrupole couplings of various elements lay typically 10% from the measured ones, and within 25% four times in five, though small ones can be far off."}, "notes": ["The gradients are for atoms at rest. Vzz is the tensor's principal value of largest size. A coupling is the size of eQVzz/h, for the isotope's tabulated quadrupole moment Q (Stone, IAEA, INDC(NDS)-0833, 2021). A site's number counts its element's sites in the structure's order.", "We haven't compared a gradient at Fr with measurement, so the known error doesn't cover it.", "The values leave out spin–orbit coupling.", "The remaining notes are on the crystal's structure and ground state.", "Nearly all the compounds of Fr from which the hull is built are copies of like elements' compounds, so a missing competing phase is likelier than usual.", "The gap in r²SCAN+rVV10 is typically 20 to 30% too narrow, by our tests."], "caution": "Some of these results are doubtful; see the notes after them.", "values": {"sites": {"Fr": {"Vzz_1e21_V_per_m2": -23.8, "asymmetry": 0.61}, "Mg": {"Vzz_1e21_V_per_m2": 0.88, "asymmetry": 0.99, "isotope": "25Mg", "quadrupole_coupling_size_MHz": 4.23, "highest_NQR_line_MHz": 1.12}, "S1": {"Vzz_1e21_V_per_m2": 5.06, "asymmetry": 0.67, "isotope": "33S", "quadrupole_coupling_size_MHz": 8.49, "highest_NQR_line_MHz": 4.55}, "S2": {"Vzz_1e21_V_per_m2": -2.15, "asymmetry": 0.85, "isotope": "33S", "quadrupole_coupling_size_MHz": 3.61, "highest_NQR_line_MHz": 2.01}}}, "structure": {"cell": {"a": 13.7, "b": 4.182, "c": 8.826, "beta": 123.63}, "sites": [["Fr", "4i", 0.4257, 0, 0.6437], ["Mg", "4i", 0.1923, 0, 0.0645], ["S", "2a", 0, 0, 0], ["S", "4i", 0.1953, 0, 0.7833]], "relaxed_in": "r²SCAN+rVV10", "starting_structure": "a guess, made by putting other elements into another crystal's structure, with its cell estimated from like compounds, by learned potentials and a fit to DFT's volumes"}, "ground_state": {"method": "r²SCAN+rVV10", "program": "dft", "energy_above_hull_meV_per_atom": 23, "magnetic_order": "none"}, "notes_on_the_results": {"notes": ["Where the asymmetry is near 1, Vzz's sign and axis say little."]}, "run_times": {"this_property": ["r²SCAN+rVV10 single point with electric field gradients (7 atoms, 200 k-points): 34 s on 4 vCPUs (Intel Xeon)."]}}